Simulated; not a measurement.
{"molecule": "RuH2F", "what": "How fluorodihydridoruthenium ionises, takes up an electron and breaks into ions, in the gas", "formula": "H2FRu", "about": "Each species is calculated as one molecule in vacuum, in its lowest form found. Molecules are chosen to fill series, and some have never been made.", "series": ["The ions of MH2F, in the gas", "The ions of RuH2X, in the gas", "The ions of RuHₙF, in the gas", "The ions of RuH₃₋ₙFₙ, in the gas", "The ions of RuH2Fₙ, in the gas", "Ions by the loss of H from MH2F, in the gas", "Ions by the loss of H from RuH2X, in the gas", "Ions by the loss of H from RuH₃₋ₙFₙ, in the gas", "Ions by the loss of H from RuH2Fₙ, in the gas", "Ions by the loss of F from MH2F, in the gas", "Ions by the loss of X from RuH2X, in the gas", "Ions by the loss of F from RuHₙF, in the gas", "Ions by the loss of F from RuH₃₋ₙFₙ, in the gas"], "method": {"program": "PySCF 2.15.1, with density fitting. Our own code converges most of its orbitals, by direct minimisation, moves the atoms, and does some of its sums in a faster order.", "structures": "Relaxed in ωB97X-D3(BJ) and def2-TZVP (def2-SVP on C and H past 12 atoms), with core potentials beyond Kr, and with diffuse s and p functions for an anion. Differences of its forces gave the harmonic vibrations. Hirshfeld's charges and spins rest on spherical, spin-restricted Hartree–Fock atoms in their ground configurations, with fractional fillings.", "search": "A neutral's shapes, conformers and spins were searched with the learned potential OrbMol-v2, and then with DFT. Each ion was relaxed in its likely spins, first in def2-SVP, from the neutral's structure, from forms that the potential proposed and, with up to 8 atoms, from stretched and bent ones. It's the lowest form that any start reached, even if its bonds changed. Other isomers weren't searched for, and may lie lower.", "energies": "Differences of single points on those structures, with all electrons and scalar relativity (X2C), in x2c-TZVPPall with diffuse s, p and d functions (on H, x2c-TZVPall with a diffuse s). Each electronic state is the lowest found in ωB97X-D3(BJ), and the other methods start from it. Open shells are unrestricted, and so is a singlet where that was found to lower it. The main method is ωB97M-V, whose VV10 term is added after convergence, and B2GP-PLYP is a double hybrid. Each species has the spin that is lowest in ωB97M-V, unless all three other functionals put another lower. PBE0, and r²SCAN more so, tend to spread a hole or an extra electron too widely, which makes such ions too stable. An anion counts only if it holds its electron, in ωB97M-V and at its own structure, since the energy of one that doesn't depends on the basis.", "CCSD(T)": "On BHandHLYP's determinant of the same state, in x2c-QZVPPall with diffuse s to f functions (on H, x2c-TZVPPall with diffuse s and p). The empty orbitals are cut to the natural ones with fillings over about 10⁻⁴, and MP2 adds the rest. The valence is correlated, with the outer core of groups 1 to 12 and the filled d shell of groups 13 and 14. It isn't extrapolated to a complete basis.", "shared_terms": "Every method's value includes the same spin–orbit shift, from two-component X2C with Boettger's screening, in a split-valence basis, with 30% exact and 70% non-collinear Slater exchange, whose spin part is scaled where a transition metal's spin would otherwise change. In tests that scaling itself lowered a state by up to 0.14 eV (2% of an ionisation energy), and which states had it isn't recorded. The shift can also miss much of a degenerate level's lowering, which matters most in small radicals of heavy metals. Adiabatic values and thresholds are for 0 K, with the same unscaled zero-point energies. Vertical ones have none. An affinity is positive where the anion lies below the neutral."}, "checks_against_measurements": ["On 24 measured vertical ionisation energies of transition metals' compounds (d⁰ and d¹⁰ halides and oxides, metallocenes and two carbonyls), ωB97M-V is off by a mean of 0.22 eV (2.3%), which passes the limit of 5% that was set beforehand, as do its trends. It had no case like this one, so this counts as unchecked.", "On 23 measured adiabatic ionisation energies of transition metals' compounds (small oxides, carbonyls, Cp compounds and three monofluorides), ωB97M-V is off by a mean of 0.22 eV (2.9%), which passes the limit of 5% that was set beforehand, as do its trends. It had no case like this one, so this counts as unchecked.", "On 36 measured adiabatic electron affinities of transition metals' compounds (mostly oxides and carbonyls, with only two halides), ωB97M-V is off by a mean of 0.20 eV (9.8%), which passes the limit of 12% that was set beforehand, as do its trends. It had no case like this one, so this counts as unchecked.", "On 14 measured vertical detachment energies (two thirds of them of metal halides' closed-shell anions), ωB97M-V is off by a mean of 0.13 eV (2.7%), but that is too few to judge. It gave no value for 1 more. Its mean signed error is -2.0%, and its largest is 0.22 eV. Its differences between related molecules are 17% off, and 5 of the 5 that are clearly not zero have the right sign. The other methods' mean errors are PBE0-D3(BJ) 11.1% on 14, r²SCAN-D4 15.0% on 14, B2GP-PLYP-D3(BJ) 5.4% on 14, CCSD(T) 1.2% on 14.", "On 16 measured thresholds of dissociative ionisation (of halomethanes, three hydrides and three carbonyls), ωB97M-V is off by a mean of 0.25 eV (2.1%), which passes the limit of 3% that was set beforehand, as do its trends. It had no case like this one, so this counts as unchecked.", "Vertical affinities and the other thresholds have no check of their own."], "check_of_the_search": "120 of these molecules, of up to 25 atoms, were drawn at random and calculated again from other starts, with twice the search. Of 63 main-group ones, 59 kept their ionisation energies and adiabatic affinity within 0.05 eV (about 0.5% of an ionisation energy), and in 1 a value changed by over 0.2 eV or only one search found the ion. Of 57 with a transition metal, 54 kept their ionisation energies and adiabatic affinity within 0.05 eV (about 0.5% of an ionisation energy), and in none a value changed by over 0.2 eV or only one search found the ion.", "check_in_a_second_code": "Psi4 1.11 repeated ωB97M-V's single points for 56 small molecules drawn at random, from its own first guess and with no search for the electronic state. Of 99 adiabatic ionisation energies and affinities, 88 agree within 0.02 eV (about 0.2% of an ionisation energy, or 1% of an affinity), and 9 differ by over 0.1 eV. In 8 of those Psi4's total energies are the higher, as they would be if it stopped in a higher state. The median difference is 0.3 meV. ", "doubts": ["Some of these results are doubtful; see the notes after them."], "ionisation": {"vertical_ionisation_energy": {"eV": {"ωB97M-V": 9.43, "PBE0-D3(BJ)": 9.28, "r²SCAN-D4": 9.14, "B2GP-PLYP-D3(BJ)": 9.31, "CCSD(T)": 9.28}, "agreement": "They agree on its sign, and span 0.29 eV (3% of ωB97M-V's).", "of_which_eV": {"spin–orbit": 0.05}}, "adiabatic_ionisation_energy": {"the_ion_is": "rearranged", "eV": {"ωB97M-V": 8.35, "PBE0-D3(BJ)": 8.28, "r²SCAN-D4": 8.45, "B2GP-PLYP-D3(BJ)": 8.18, "CCSD(T)": 8.24}, "agreement": "They agree on its sign, and span 0.27 eV (3% of ωB97M-V's).", "of_which_eV": {"zero-point": -0.03, "spin–orbit": 0.02}}, "the_ion's_relaxation_from_the_neutral's_structure_in_ωB97M-V_eV": -1.03, "the_orbital_that_is_emptied_in_ωB97M-V": {"percent_on": {"Ru 4d": 89, "F 2p": 9}, "rms_radius_Å": 1.1, "without_that_electron_it_is_a": "triplet"}, "notes": ["RuH2F⁺ has 1 new H–H contact at a bonding distance (0.77 Å).", "A spectrum is unlikely to show the adiabatic value, since that form is so unlike the neutral, and a barrier may lie between them.", "In the search's def2-SVP, the lowest form with the neutral's bonds is a triplet 0.6 eV higher, which may not be a minimum."]}, "attachment": {"vertical_electron_affinity": {"eV": {"ωB97M-V": 1.33, "PBE0-D3(BJ)": 1.22, "r²SCAN-D4": 1.24, "B2GP-PLYP-D3(BJ)": 1.35, "CCSD(T)": 1.42}, "agreement": "They agree on its sign, and span 0.20 eV (15% of ωB97M-V's).", "of_which_eV": {"spin–orbit": -0.03}}, "adiabatic_electron_affinity": {"eV": {"ωB97M-V": 2.07, "PBE0-D3(BJ)": 2.01, "r²SCAN-D4": 2.02, "B2GP-PLYP-D3(BJ)": 2.17, "CCSD(T)": 2.19}, "agreement": "They agree on its sign, and span 0.18 eV (9% of ωB97M-V's).", "of_which_eV": {"zero-point": 0.09, "spin–orbit": -0.03}}, "anion's_vertical_detachment_energy": {"eV": {"ωB97M-V": 2.06, "PBE0-D3(BJ)": 1.91, "r²SCAN-D4": 1.94, "B2GP-PLYP-D3(BJ)": 2.08, "CCSD(T)": 2.08}, "agreement": "They agree on its sign, and span 0.17 eV (8% of ωB97M-V's).", "of_which_eV": {"spin–orbit": 0.01}}, "the_ion's_relaxation_from_the_neutral's_structure_in_ωB97M-V_eV": -0.65, "the_extra_electron's_orbital_in_the_relaxed_anion_in_ωB97M-V": {"percent_on": {"Ru 4d": 64, "Ru 5s": 30, "F 2p": 4}, "rms_radius_Å": 1.5, "without_that_electron_it_is_a": "quartet"}}, "breaking": {"a_threshold_is": "The least energy that an electron has to bring, for two parts at rest in their lowest forms. An ion can appear later than that, since no barrier or rate of breaking is calculated, and attachment happens only at the molecule's resonances, which aren't calculated either. A negative threshold means that the step gives out energy. To break a bond into neutrals or an ion pair, an electron usually has to excite the molecule first, which can take several eV more than the energy given. Only the breaks that are listed were calculated, and another, such as one within a ligand or the loss of H2 or HX, may need less.", "breaks": [{"parts": [{"species": "RuHF", "name": "fluorohydridoruthenium", "spins": {"RuHF": "quintet", "RuHF⁺": "quartet", "RuHF⁻": "quartet"}, "in_ωB97M-V_eV": {"adiabatic ionisation energy": 8.9, "adiabatic electron affinity": 1.96}}, {"species": "H", "name": "hydrogen atom", "spins": {"H": "doublet", "H⁺": "singlet", "H⁻": "singlet"}, "in_ωB97M-V_eV": {"adiabatic ionisation energy": 13.45, "adiabatic electron affinity": 0.76}}], "thresholds": [{"bond dissociation energy at 0 K": "RuH2F → RuHF + H", "eV": {"ωB97M-V": 2.45, "PBE0-D3(BJ)": 2.27, "r²SCAN-D4": 2.47, "B2GP-PLYP-D3(BJ)": 2.26, "CCSD(T)": 2.29}, "agreement": "They agree on its sign, and span 0.21 eV (9% of ωB97M-V's).", "of_which_eV": {"zero-point": -0.26, "spin–orbit": 0.03}}, {"dissociative ionisation": "e⁻ + RuH2F → RuHF⁺ + H + 2 e⁻", "eV": {"ωB97M-V": 11.34, "PBE0-D3(BJ)": 11.17, "r²SCAN-D4": 11.29, "B2GP-PLYP-D3(BJ)": 11.2, "CCSD(T)": 11.27}, "agreement": "They agree on its sign, and span 0.17 eV (1% of ωB97M-V's).", "of_which_eV": {"zero-point": -0.21, "spin–orbit": 0.06}, "dissociation_energy_of_RuH2F⁺_into_these_in_ωB97M-V_eV": 2.99}, {"dissociative ionisation": "e⁻ + RuH2F → RuHF + H⁺ + 2 e⁻", "eV": {"ωB97M-V": 15.9, "PBE0-D3(BJ)": 15.9, "r²SCAN-D4": 16.07, "B2GP-PLYP-D3(BJ)": 15.84, "CCSD(T)": 15.89}, "agreement": "They agree on its sign, and span 0.23 eV (1% of ωB97M-V's).", "of_which_eV": {"zero-point": -0.26, "spin–orbit": 0.03}, "dissociation_energy_of_RuH2F⁺_into_these_in_ωB97M-V_eV": 7.55}, {"dissociative attachment": "e⁻ + RuH2F → RuHF⁻ + H", "eV": {"ωB97M-V": 0.48, "PBE0-D3(BJ)": 0.51, "r²SCAN-D4": 0.69, "B2GP-PLYP-D3(BJ)": 0.33, "CCSD(T)": 0.38}, "agreement": "They agree on its sign, and span 0.36 eV (75% of ωB97M-V's).", "of_which_eV": {"zero-point": -0.26, "spin–orbit": 0.02}, "dissociation_energy_of_RuH2F⁻_into_these_in_ωB97M-V_eV": 2.55}, {"dissociative attachment": "e⁻ + RuH2F → RuHF + H⁻", "eV": {"ωB97M-V": 1.69, "PBE0-D3(BJ)": 1.68, "r²SCAN-D4": 1.79, "B2GP-PLYP-D3(BJ)": 1.75, "CCSD(T)": 1.57}, "agreement": "They agree on its sign, and span 0.22 eV (13% of ωB97M-V's).", "of_which_eV": {"zero-point": -0.26, "spin–orbit": 0.03}, "dissociation_energy_of_RuH2F⁻_into_these_in_ωB97M-V_eV": 3.76}, {"ion pair": "e⁻ + RuH2F → RuHF⁺ + H⁻ + e⁻", "eV": {"ωB97M-V": 10.58, "PBE0-D3(BJ)": 10.59, "r²SCAN-D4": 10.61, "B2GP-PLYP-D3(BJ)": 10.69, "CCSD(T)": 10.55}, "agreement": "They agree on its sign, and span 0.14 eV (1% of ωB97M-V's).", "of_which_eV": {"zero-point": -0.21, "spin–orbit": 0.06}}]}, {"parts": [{"species": "RuH2", "name": "ruthenium dihydride", "spins": {"RuH2": "triplet", "RuH2⁺": "quartet", "RuH2⁻": "quartet"}, "in_ωB97M-V_eV": {"adiabatic ionisation energy, to RuH2⁺ (rearranged)": 7.32, "adiabatic electron affinity": 1.06}, "notes": ["RuH2⁺ has 1 new H–H contact at a bonding distance (0.82 Å).", "In the search's def2-SVP, the lowest form with the neutral's bonds is a doublet 1.5 eV higher, which may not be a minimum."]}, {"species": "F", "name": "fluorine atom", "spins": {"F": "doublet", "F⁺": "triplet", "F⁻": "singlet"}, "in_ωB97M-V_eV": {"adiabatic ionisation energy": 17.43, "adiabatic electron affinity": 3.34}}], "thresholds": [{"bond dissociation energy at 0 K": "RuH2F → RuH2 + F", "eV": {"ωB97M-V": 4.2, "PBE0-D3(BJ)": 4.06, "r²SCAN-D4": 4.35, "B2GP-PLYP-D3(BJ)": 4.1, "CCSD(T)": 4.16}, "agreement": "They agree on its sign, and span 0.29 eV (7% of ωB97M-V's).", "of_which_eV": {"zero-point": -0.13, "spin–orbit": 0.05}}, {"dissociative ionisation": "e⁻ + RuH2F → RuH2⁺ (rearranged) + F + 2 e⁻", "eV": {"ωB97M-V": 11.51, "PBE0-D3(BJ)": 11.51, "r²SCAN-D4": 12.04, "B2GP-PLYP-D3(BJ)": 11.45, "CCSD(T)": 11.58}, "agreement": "They agree on its sign, and span 0.59 eV (5% of ωB97M-V's).", "of_which_eV": {"zero-point": -0.08, "spin–orbit": 0.04}, "dissociation_energy_of_RuH2F⁺_into_these_in_ωB97M-V_eV": 3.17}, {"dissociative ionisation": "e⁻ + RuH2F → RuH2 + F⁺ + 2 e⁻", "eV": {"ωB97M-V": 21.63, "PBE0-D3(BJ)": 21.49, "r²SCAN-D4": 21.88, "B2GP-PLYP-D3(BJ)": 21.47, "CCSD(T)": 21.49}, "agreement": "They agree on its sign, and span 0.41 eV (2% of ωB97M-V's).", "of_which_eV": {"zero-point": -0.13, "spin–orbit": 0.05}, "dissociation_energy_of_RuH2F⁺_into_these_in_ωB97M-V_eV": 13.28}, {"dissociative attachment": "e⁻ + RuH2F → RuH2⁻ + F", "eV": {"ωB97M-V": 3.14, "PBE0-D3(BJ)": 3.19, "r²SCAN-D4": 3.5, "B2GP-PLYP-D3(BJ)": 3.12, "CCSD(T)": 3.1}, "agreement": "They agree on its sign, and span 0.40 eV (13% of ωB97M-V's).", "of_which_eV": {"zero-point": -0.24, "spin–orbit": 0.01}, "dissociation_energy_of_RuH2F⁻_into_these_in_ωB97M-V_eV": 5.21}, {"dissociative attachment": "e⁻ + RuH2F → RuH2 + F⁻", "eV": {"ωB97M-V": 0.86, "PBE0-D3(BJ)": 0.84, "r²SCAN-D4": 1.07, "B2GP-PLYP-D3(BJ)": 0.75, "CCSD(T)": 0.82}, "agreement": "They agree on its sign, and span 0.32 eV (37% of ωB97M-V's).", "of_which_eV": {"zero-point": -0.13, "spin–orbit": 0.05}, "dissociation_energy_of_RuH2F⁻_into_these_in_ωB97M-V_eV": 2.93}, {"ion pair": "e⁻ + RuH2F → RuH2⁺ (rearranged) + F⁻ + e⁻", "eV": {"ωB97M-V": 8.18, "PBE0-D3(BJ)": 8.29, "r²SCAN-D4": 8.75, "B2GP-PLYP-D3(BJ)": 8.09, "CCSD(T)": 8.24}, "agreement": "They agree on its sign, and span 0.66 eV (8% of ωB97M-V's).", "of_which_eV": {"zero-point": -0.08, "spin–orbit": 0.04}}]}], "notes": ["In ωB97M-V the lowest dissociative ionisation here is e⁻ + RuH2F → RuHF⁺ + H + 2 e⁻, at 11.34 eV. It's the lowest in the other methods too.", "In ωB97M-V the lowest dissociative attachment here is e⁻ + RuH2F → RuHF⁻ + H, at 0.48 eV. It's the lowest in the other methods too."]}, "structures": [{"species": "RuH2F", "spin": "doublet", "⟨S²⟩_in_ωB97M-V": 0.76, "spins_relaxed": ["doublet", "quartet", "sextet"], "starts_relaxed": {"by the learned potential": 42, "by DFT": 15}, "in_ωB97X-D3(BJ)": {"parts": [{"part": "Ru", "count": 1, "Hirshfeld_charge_e": 0.45, "Hirshfeld_spin": 0.95}, {"part": "H", "count": 2, "distances_Å": {"Ru–H": 1.553}, "Hirshfeld_charge_e": -0.09, "Hirshfeld_spin": -0.01}, {"part": "F", "count": 1, "distances_Å": {"Ru–F": 1.829}, "Hirshfeld_charge_e": -0.28, "Hirshfeld_spin": 0.06}], "angles_degrees": {"F–Ru–H": [106], "H–Ru–H": [98]}, "zero_point_energy_eV": 0.431, "harmonic_wavenumbers_cm⁻¹": "514 578 672 767 2178 2238", "atoms_Å": "Ru 0.000 0.000 0.000; H -0.202 1.194 -0.972; H -0.748 0.594 1.224; F 1.776 -0.004 0.435"}}, {"species": "RuH2F⁺", "spin": "quintet", "⟨S²⟩_in_ωB97M-V": 6.01, "spins_relaxed": ["singlet", "triplet", "quintet"], "electronic_energies_of_other_low_spins_over_this_one_eV": {"triplet": {"ωB97M-V": 0.15, "PBE0-D3(BJ)": 0.26, "r²SCAN-D4": 0.25, "B2GP-PLYP-D3(BJ)": 0.37}, "singlet": {"ωB97M-V": 0.51, "PBE0-D3(BJ)": 0.63, "r²SCAN-D4": 0.58, "B2GP-PLYP-D3(BJ)": 0.78, "note": "This is a mixture of spins (⟨S²⟩ is 1.00 in ωB97M-V), so the pure singlet's gap may differ much."}}, "starts_relaxed": {"by the learned potential": 44, "by DFT": 22}, "in_ωB97X-D3(BJ)": {"parts": [{"part": "Ru", "count": 1, "Hirshfeld_charge_e": 0.98, "Hirshfeld_spin": 3.58}, {"part": "H", "count": 2, "distances_Å": {"Ru–H": 2.101}, "Hirshfeld_charge_e": 0.1, "Hirshfeld_spin": 0.03}, {"part": "F", "count": 1, "distances_Å": {"Ru–F": 1.811}, "Hirshfeld_charge_e": -0.17, "Hirshfeld_spin": 0.36}], "angles_degrees": {"F–Ru–H": [166, 171], "H–Ru–H": [21]}, "zero_point_energy_eV": 0.405, "harmonic_wavenumbers_cm⁻¹": "51 95 675 748 958 4014", "atoms_Å": "Ru 0.000 0.000 0.000; H -1.517 1.323 -0.603; H -1.902 0.900 -0.083; F 1.567 -0.841 0.344"}}, {"species": "RuH2F⁻", "spin": "triplet", "⟨S²⟩_in_ωB97M-V": 2.02, "spins_relaxed": ["singlet", "triplet", "quintet"], "electronic_energies_of_other_low_spins_over_this_one_eV": {"singlet": {"ωB97M-V": 0.41, "PBE0-D3(BJ)": 0.41, "r²SCAN-D4": 0.43, "B2GP-PLYP-D3(BJ)": 0.48, "note": "This is a mixture of spins (⟨S²⟩ is 1.00 in ωB97M-V), so the pure singlet's gap may differ much. It's probably about twice as large."}}, "starts_relaxed": {"by the learned potential": 60, "by DFT": 24}, "in_ωB97X-D3(BJ)": {"parts": [{"part": "Ru", "count": 1, "Hirshfeld_charge_e": -0.14, "Hirshfeld_spin": 1.94}, {"part": "H", "count": 2, "distances_Å": {"Ru–H": 1.605}, "Hirshfeld_charge_e": -0.19, "Hirshfeld_spin": 0.0}, {"part": "F", "count": 1, "distances_Å": {"Ru–F": 2.024}, "Hirshfeld_charge_e": -0.49, "Hirshfeld_spin": 0.06}], "angles_degrees": {"F–Ru–H": [144, 145], "H–Ru–H": [71]}, "zero_point_energy_eV": 0.344, "harmonic_wavenumbers_cm⁻¹": "142 290 442 728 1927 2020", "atoms_Å": "Ru 0.000 0.000 0.000; H -1.036 0.461 -1.136; H -1.070 1.012 0.639; F 1.628 -1.142 0.377"}}], "notes_on_the_results": {"doubts": ["The methods disagree on the spin of RuH2F: in CCSD(T) the quartet, at the anion's structure, is 0.06 eV below the relaxed doublet that is given, in electronic energy.", "One start of RuH2F rearranged or fell apart, and ended 0.3 eV lower in the search's def2-SVP. The values are for the intact form.", "The triplet of RuHF lies too close to its quintet to be sure of its spin."]}, "run_times": ["search over shapes, conformers and spins, with the learned potential OrbMol-v2, 3 runs (3 to 4 atoms): 12 to 15 s each on 4 vCPUs (AMD EPYC).", "ωB97X-D3(BJ) relaxations of a neutral species, with its vibrations, and its single points in four functionals and with spin–orbit coupling, and its ions at that structure, its Hartree–Fock orbitals and its dipole in small fields, in PySCF, 5 runs (1 to 4 atoms): 6 to 441 s each on 4 vCPUs (AMD EPYC).", "CCSD(T) in a quadruple-zeta basis, in PySCF, 6 runs (3 to 4 atoms): 95 to 354 s each on 8 vCPUs (AMD EPYC, Intel Xeon).", "search over the ions' shapes, conformers and spins, with the learned potential OrbMol-v2, 3 runs (3 to 4 atoms): 25 to 36 s each on 4 vCPUs (AMD EPYC).", "ωB97X-D3(BJ) relaxations of a cation, with its vibrations, and its single points in four functionals and with spin–orbit coupling, in PySCF, 5 runs (1 to 4 atoms): 4 to 535 s each on 4 vCPUs (AMD EPYC).", "ωB97X-D3(BJ) relaxations of an anion, with its vibrations, and its single points in four functionals and with spin–orbit coupling, in PySCF, 5 runs (1 to 4 atoms): 4 to 461 s each on 4 vCPUs (AMD EPYC, Intel Xeon).", "CCSD(T) in a quadruple-zeta basis, in PySCF, 9 runs (1 to 3 atoms): 4 to 67 s each on 4 vCPUs (AMD EPYC)."]}